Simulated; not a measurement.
{"series": "Crystals in Pnma with 4 Ni, 4 Si and 4 X in the primitive cell: Hall coefficients", "what_changes": "the element X, and at times its site or the structure's type", "about": "These values are gathered from the members' own records, and the series may have further members that aren't given here. A pair of members is compared in the methods that have both. The methods disagree on it if two put it in opposite orders, each by more than any stated margin, and it's otherwise too close to tell if one is within that margin. Signs are counted likewise. A percentage is null where the mean size is within the margin. Agreement between methods doesn't show that they're right.", "quantities": [{"quantity": "the mean weak-field Hall coefficient at 295 K, for equal mean free paths, in 1e-10 m³/C", "methods_and_checks": ["Plane-wave PAW DFT, on perfect crystals at zero pressure, some of which may really be disordered, or stable only at another pressure or temperature. The main method is r²SCAN. Every method takes the main one's 0 K lattice. The transport is semiclassical, and the scattering isn't calculated: all states are assumed to have equal paths. The mean is a third of the Hall tensor's trace, and is negative for electrons. Our Hall coefficients missed their lab check, which was fixed beforehand for equal paths. In 15 nonmagnetic compounds at room temperature, two of them silicides and none an aluminide, the main method's differed from the measured ones by a median 59%, with one sign wrong, and 5 of 14 elements' signs were wrong too. For equal times the compounds' differed by 57%, with no sign wrong. With the phonons' own scattering they differed by 39%, with no sign wrong, in the 14 that gave a value. Most of the measurements are of films or were read off figures, and three doubtful ones were left out. Other studies of three of our worst misses, which we looked for only afterwards, differ from those used by up to tenfold and lie nearer to ours, so these figures may overstate our errors up to twofold."], "members": [{"member": "TiNiSi (Pnma)", "note": "In r²SCAN its bands' parts of the mean Hall coefficient for equal paths nearly cancel, so unequal scattering could change even its sign.", "r²SCAN": -16.4, "PBEsol": -16.8, "LAK": -17.9, "HSE06": -15.5}, {"member": "YNiSi (Pnma)", "note": "In HSE06 the program warned of a possible lower state, with a gap or unpaired spins, though true metals can get that warning too. None was searched for. In r²SCAN its ρλ differs 2.4-fold between directions, so a polycrystal's Hall coefficient can lie far from this mean.", "r²SCAN": 2.0, "PBEsol": 2.02, "LAK": 2.04, "HSE06": 2.12, "r²SCAN with spin–orbit coupling": 1.97}, {"member": "ZrNiSi (Pnma)", "note": "In r²SCAN its bands' parts of the mean Hall coefficient for equal paths nearly cancel, so unequal scattering could change even its sign.", "r²SCAN": -19.0, "PBEsol": -21.4, "LAK": -15.8, "HSE06": -19.6, "r²SCAN with spin–orbit coupling": -18.7}, {"member": "NbNiSi (Pnma)", "note": "In HSE06 the program warned of a possible lower state, with a gap or unpaired spins, though true metals can get that warning too. None was searched for. For a field along at least one axis, the Hall coefficient's sign depends on the scattering. In r²SCAN its bands' parts of the mean Hall coefficient for equal paths nearly cancel, so unequal scattering could change even its sign.", "r²SCAN": -1.64, "PBEsol": -1.48, "LAK": -1.83, "HSE06": -2.1, "r²SCAN with spin–orbit coupling": -1.61}, {"member": "HfNiSi (Pnma)", "note": "In HSE06 its Fermi surface is small, so a slight shift of its bands or slight doping could change these values greatly. For a field along at least one axis, the Hall coefficient's sign depends on the scattering. In r²SCAN its bands' parts of the mean Hall coefficient for equal paths nearly cancel, so unequal scattering could change even its sign.", "r²SCAN": -35.6, "PBEsol": -30.7, "LAK": -35.6, "HSE06": -47.5, "r²SCAN with spin–orbit coupling": -31.8}], "agreement": {"margin": 0.05, "all methods": {"on_each_member's_sign": {"agree": 5, "disagree": 0}, "on_each_pair's_order": {"agree": 9, "disagree": 1}}, "PBEsol against r²SCAN": {"on_each_member's_sign": {"agree": 5, "disagree": 0}, "on_each_pair's_order": {"agree": 10, "disagree": 0}, "mean_difference": 0.456, "mean_absolute_difference_as_percent_of_the_mean_size": 10.6, "mean_absolute_difference_in_changes_between_members_as_percent_of_their_mean_size": 16.4}, "LAK against r²SCAN": {"on_each_member's_sign": {"agree": 5, "disagree": 0}, "on_each_pair's_order": {"agree": 9, "disagree": 1}, "mean_difference": 0.31, "mean_absolute_difference_as_percent_of_the_mean_size": 6.6, "mean_absolute_difference_in_changes_between_members_as_percent_of_their_mean_size": 10.4}, "HSE06 against r²SCAN": {"on_each_member's_sign": {"agree": 5, "disagree": 0}, "on_each_pair's_order": {"agree": 10, "disagree": 0}, "mean_difference": -2.39, "mean_absolute_difference_as_percent_of_the_mean_size": 18.7, "mean_absolute_difference_in_changes_between_members_as_percent_of_their_mean_size": 28.4}, "r²SCAN with spin–orbit coupling against r²SCAN": {"on_each_member's_sign": {"agree": 4, "disagree": 0}, "on_each_pair's_order": {"agree": 6, "disagree": 0}, "mean_difference": 1.03, "mean_absolute_difference_as_percent_of_the_mean_size": 7.1, "mean_absolute_difference_in_changes_between_members_as_percent_of_their_mean_size": 9.0}}}, {"quantity": "the mean weak-field Hall coefficient at 295 K, for equal relaxation times, in 1e-10 m³/C", "methods_and_checks": ["Plane-wave PAW DFT, on perfect crystals at zero pressure, some of which may really be disordered, or stable only at another pressure or temperature. The main method is r²SCAN. Every method takes the main one's 0 K lattice. The transport is semiclassical, and the scattering isn't calculated: all states are assumed to have equal times. The mean is a third of the Hall tensor's trace, and is negative for electrons. Our Hall coefficients missed their lab check, which was fixed beforehand for equal paths. In 15 nonmagnetic compounds at room temperature, two of them silicides and none an aluminide, the main method's differed from the measured ones by a median 59%, with one sign wrong, and 5 of 14 elements' signs were wrong too. For equal times the compounds' differed by 57%, with no sign wrong. With the phonons' own scattering they differed by 39%, with no sign wrong, in the 14 that gave a value. Most of the measurements are of films or were read off figures, and three doubtful ones were left out. Other studies of three of our worst misses, which we looked for only afterwards, differ from those used by up to tenfold and lie nearer to ours, so these figures may overstate our errors up to twofold."], "members": [{"member": "TiNiSi (Pnma)", "note": "In r²SCAN its bands' parts of the mean Hall coefficient for equal paths nearly cancel, so unequal scattering could change even its sign.", "r²SCAN": -36.9, "PBEsol": -24.5, "LAK": -38.5, "HSE06": -49.4}, {"member": "YNiSi (Pnma)", "note": "In HSE06 the program warned of a possible lower state, with a gap or unpaired spins, though true metals can get that warning too. None was searched for. In r²SCAN its ρλ differs 2.4-fold between directions, so a polycrystal's Hall coefficient can lie far from this mean.", "r²SCAN": 2.51, "PBEsol": 2.46, "LAK": 2.55, "HSE06": 2.68, "r²SCAN with spin–orbit coupling": 2.58}, {"member": "ZrNiSi (Pnma)", "note": "In r²SCAN its bands' parts of the mean Hall coefficient for equal paths nearly cancel, so unequal scattering could change even its sign.", "r²SCAN": -4.34, "PBEsol": -3.28, "LAK": -5.42, "HSE06": -11.8, "r²SCAN with spin–orbit coupling": -1.46}, {"member": "NbNiSi (Pnma)", "note": "In HSE06 the program warned of a possible lower state, with a gap or unpaired spins, though true metals can get that warning too. None was searched for. For a field along at least one axis, the Hall coefficient's sign depends on the scattering. In r²SCAN its bands' parts of the mean Hall coefficient for equal paths nearly cancel, so unequal scattering could change even its sign.", "r²SCAN": -4.5, "PBEsol": -3.83, "LAK": -4.94, "HSE06": -5.57, "r²SCAN with spin–orbit coupling": -4.27}, {"member": "HfNiSi (Pnma)", "note": "In HSE06 its Fermi surface is small, so a slight shift of its bands or slight doping could change these values greatly. For a field along at least one axis, the Hall coefficient's sign depends on the scattering. In r²SCAN its bands' parts of the mean Hall coefficient for equal paths nearly cancel, so unequal scattering could change even its sign.", "r²SCAN": -15.1, "PBEsol": -7.76, "LAK": -18.8, "HSE06": -33.4, "r²SCAN with spin–orbit coupling": -2.53}], "agreement": {"margin": 0.05, "all methods": {"on_each_member's_sign": {"agree": 5, "disagree": 0}, "on_each_pair's_order": {"agree": 8, "disagree": 2}}, "PBEsol against r²SCAN": {"on_each_member's_sign": {"agree": 5, "disagree": 0}, "on_each_pair's_order": {"agree": 10, "disagree": 0}, "mean_difference": 4.28, "mean_absolute_difference_as_percent_of_the_mean_size": 34.0, "mean_absolute_difference_in_changes_between_members_as_percent_of_their_mean_size": 35.2}, "LAK against r²SCAN": {"on_each_member's_sign": {"agree": 5, "disagree": 0}, "on_each_pair's_order": {"agree": 9, "disagree": 1}, "mean_difference": -1.36, "mean_absolute_difference_as_percent_of_the_mean_size": 10.8, "mean_absolute_difference_in_changes_between_members_as_percent_of_their_mean_size": 9.6}, "HSE06 against r²SCAN": {"on_each_member's_sign": {"agree": 5, "disagree": 0}, "on_each_pair's_order": {"agree": 9, "disagree": 1}, "mean_difference": -7.83, "mean_absolute_difference_as_percent_of_the_mean_size": 62.4, "mean_absolute_difference_in_changes_between_members_as_percent_of_their_mean_size": 54.0}, "r²SCAN with spin–orbit coupling against r²SCAN": {"on_each_member's_sign": {"agree": 4, "disagree": 0}, "on_each_pair's_order": {"agree": 5, "disagree": 1}, "mean_difference": 3.94, "mean_absolute_difference_as_percent_of_the_mean_size": 59.5, "mean_absolute_difference_in_changes_between_members_as_percent_of_their_mean_size": 75.8}}}, {"quantity": "the transverse magnetoresistance at 295 K, in 10 T and for a path of 10 nm, in %", "methods_and_checks": ["Plane-wave PAW DFT, on perfect crystals at zero pressure, some of which may really be disordered, or stable only at another pressure or temperature. The main method is r²SCAN. Every method takes the main one's 0 K lattice. The transport is semiclassical, and the scattering isn't calculated: all states are assumed to have equal paths. It's a mean over three axes at right angles, and has no lab check."], "members": [{"member": "TiNiSi (Pnma)", "r²SCAN": 3.5, "PBEsol": 3.9, "LAK": 3.7, "HSE06": 4.7}, {"member": "YNiSi (Pnma)", "note": "In HSE06 the program warned of a possible lower state, with a gap or unpaired spins, though true metals can get that warning too. None was searched for.", "r²SCAN": 2.3, "PBEsol": 2.4, "LAK": 2.2, "HSE06": 2.2, "r²SCAN with spin–orbit coupling": 3.1}, {"member": "ZrNiSi (Pnma)", "r²SCAN": 3.2, "PBEsol": 3.2, "LAK": 3.1, "HSE06": 3.6, "r²SCAN with spin–orbit coupling": 4.5}, {"member": "NbNiSi (Pnma)", "note": "In HSE06 the program warned of a possible lower state, with a gap or unpaired spins, though true metals can get that warning too. None was searched for.", "r²SCAN": 2.4, "PBEsol": 2.4, "LAK": 2.5, "HSE06": 2.7, "r²SCAN with spin–orbit coupling": 3.4}, {"member": "HfNiSi (Pnma)", "note": "In HSE06 its Fermi surface is small, so a slight shift of its bands or slight doping could change these values greatly.", "r²SCAN": 4.3, "PBEsol": 4.0, "LAK": 4.3, "HSE06": 4.8, "r²SCAN with spin–orbit coupling": 4.8}], "agreement": {"margin": 0.01, "all methods": {"on_each_member's_sign": {"agree": 5, "disagree": 0}, "on_each_pair's_order": {"agree": 9, "disagree": 0, "too_close_to_tell": 1}}, "PBEsol against r²SCAN": {"on_each_member's_sign": {"agree": 5, "disagree": 0}, "on_each_pair's_order": {"agree": 9, "disagree": 0, "too_close_to_tell": 1}, "mean_difference": 0.04, "mean_absolute_difference_as_percent_of_the_mean_size": 5.1, "mean_absolute_difference_in_changes_between_members_as_percent_of_their_mean_size": 29.4}, "LAK against r²SCAN": {"on_each_member's_sign": {"agree": 5, "disagree": 0}, "on_each_pair's_order": {"agree": 10, "disagree": 0}, "mean_difference": 0.02, "mean_absolute_difference_as_percent_of_the_mean_size": 3.2, "mean_absolute_difference_in_changes_between_members_as_percent_of_their_mean_size": 15.7}, "HSE06 against r²SCAN": {"on_each_member's_sign": {"agree": 5, "disagree": 0}, "on_each_pair's_order": {"agree": 10, "disagree": 0}, "mean_difference": 0.46, "mean_absolute_difference_as_percent_of_the_mean_size": 15.9, "mean_absolute_difference_in_changes_between_members_as_percent_of_their_mean_size": 54.9}, "r²SCAN with spin–orbit coupling against r²SCAN": {"on_each_member's_sign": {"agree": 4, "disagree": 0}, "on_each_pair's_order": {"agree": 6, "disagree": 0}, "mean_difference": 0.9, "mean_absolute_difference_as_percent_of_the_mean_size": 29.5, "mean_absolute_difference_in_changes_between_members_as_percent_of_their_mean_size": 38.2}}}]}